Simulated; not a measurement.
{"formula": "C6H6O2S", "space_group": "P2_1/c", "property": "relaxed structure and formation energy", "method": {"name": "r²SCAN+rVV10", "program": "dft", "known_error": "On molecular and organic crystals with hydrogen in our tests, none with a Hubbard U, it put 14 formation energies 0.1 eV per atom below their measured enthalpies, and made volumes 5% too small, on average. Its competing phases and elements may have used any of our builds. Put on one zero, their energies agreed within 0.13 meV per atom in nine of ten, but about one magnetic run in fifty ended in another state."}, "notes": ["A learned potential took the relaxation's first steps, and DFT finished it. No distortion of lower symmetry was looked for, except any that an order of spins or orbitals brings, so the crystal may be unstable against one.", "The hull is built from a list of measured and predicted phases of these elements, in the same method. Most of those were relaxed by a learned potential and then loosely by DFT, which in a few left the potential's cell as it was.", "The formation energy leaves out zero-point energy, which matters with so much hydrogen.", "The cohesive energy is relative to free atoms, and not to free molecules.", "An organic compound can lie far above the hull and still keep, since its bonds change only over high barriers.", "The groups are judged by their atoms' distances, and leave out bonds to metals.", "A label such as C1 counts that element's sites, in the structure's order.", "The formation energy is relative to graphite, H₂ molecules, O₂ molecules and orthorhombic S₈.", "Our list of phases has no other structure of this formula, so none was compared.", "In a crystal of molecules, the gap in r²SCAN+rVV10 was typically 35 to 45% narrower than by G₀W₀ in our tests."], "values": {"formation_energy_eV_per_atom": -0.231, "energy_above_hull_meV_per_atom": 239, "cohesive_energy_eV_per_atom": 4.83, "band_gap_eV": 2.3, "gap_is_direct": false, "least_direct_gap_eV": 2.35, "density_g_per_cm3": 1.57, "volume_Å3_per_atom": 10.04, "magnetic_order": "none", "covalent_groups_of_non_metals_per_formula_unit": {"C6H6O2S": 1}, "dimensions_of_bonding": 0, "is_polar": false, "nearest_neighbours_Å": {"H–O": 0.99, "C–H": 1.08, "C–O": 1.34, "C–C": 1.35, "C–S": 1.68}, "neighbours": {"C1": "1 H at 1.08 Å, 1 O at 1.34 Å and 1 C at 1.35 Å (O–C–C 122°)", "C2 and C3": "1 O at 1.34 to 1.35 Å and 2 C at 1.37 to 1.48 Å", "C4": "1 H at 1.08 Å and 2 C at 1.35 and 1.42 Å (C–C–C 121°)", "C5": "2 C at 1.42 and 1.43 Å (115° apart) and 1 S at 1.68 Å", "C6": "3 H at 1.09 Å and 1 C at 1.48 Å", "H1, H2, H3, H5 and H6": "1 C at 1.08 to 1.09 Å", "H4": "1 O at 0.99 Å, facing 1 S at 2.30 Å (O–H···S 123°)", "O1": "1 H at 0.99 Å and 1 C at 1.34 Å", "O2": "2 C at 1.34 and 1.35 Å (121° apart)", "S": "1 C at 1.68 Å"}, "lowest_mixture_of_other_formulas": [{"formula": "H2O", "space_group": "R-3", "share_of_atoms": 0.4, "formation_energy_eV_per_atom": -1.067, "structure_is_from": "the Materials Project"}, {"formula": "C", "share_of_atoms": 0.367}, {"formula": "CH4", "space_group": "I-43m", "share_of_atoms": 0.167, "formation_energy_eV_per_atom": -0.258, "structure_is_from": "the Materials Project"}, {"formula": "S", "share_of_atoms": 0.067}], "energy_above_that_mixture_meV_per_atom": 239}, "measured": ["Measured at 100 K: a = 5.363 Å, b = 8.672 Å, c = 13.552 Å and β = 99.86° (Lewis et al., Inorganic Chemistry, 2003; COD 4312499). The relaxed volume is 3.0% smaller. In the measured cell, the relaxed fractional coordinates put every atom but H within 0.08 Å of its measured place, and every H within 0.25 Å. A measured place of H is often rough, above all where it was found with X-rays, which hardly see H and put it too near the atom that it is bonded to.", "Measured: volume 10.35 Å³/atom (100 K, diffraction).", "Measured: volume 11.12 Å³/atom (293 K, diffraction)."], "structure": {"cell": {"a": 5.329, "b": 8.504, "c": 13.486, "beta": 99.88}, "sites": [["C", "4e", 0.0661, 0.1331, 0.3066], ["C", "4e", 0.0756, 0.7164, 0.5335], ["C", "4e", 0.1269, 0.1819, 0.4797], ["C", "4e", 0.1353, 0.7321, 0.2117], ["C", "4e", 0.2204, 0.6877, 0.6315], ["C", "4e", 0.2941, 0.1435, 0.5755], ["H", "4e", 0.1453, 0.0677, 0.2503], ["H", "4e", 0.224, 0.1958, 0.639], ["H", "4e", 0.2312, 0.7527, 0.7885], ["H", "4e", 0.2863, 0.575, 0.4791], ["H", "4e", 0.3106, 0.0164, 0.5863], ["H", "4e", 0.4859, 0.1884, 0.5742], ["O", "4e", 0.1398, 0.6437, 0.4531], ["O", "4e", 0.1921, 0.1061, 0.3996], ["S", "4e", 0.4707, 0.5642, 0.6459]], "relaxed_in": "r²SCAN+rVV10", "before_relaxation": {"source": "a measured one from the Crystallography Open Database", "space_group": "P2_1/c", "cell": {"a": 5.363, "b": 8.672, "c": 13.552, "beta": 99.86}, "sites": [["C", "4e", 0.0683, 0.1414, 0.3064], ["C", "4e", 0.0794, 0.7163, 0.5346], ["C", "4e", 0.1226, 0.1861, 0.4788], ["C", "4e", 0.1323, 0.7366, 0.2121], ["C", "4e", 0.2208, 0.6857, 0.632], ["C", "4e", 0.2856, 0.1475, 0.5757], ["H", "4e", 0.1237, 0.0921, 0.2514], ["H", "4e", 0.2098, 0.1894, 0.6309], ["H", "4e", 0.2157, 0.7477, 0.779], ["H", "4e", 0.2635, 0.5852, 0.4714], ["H", "4e", 0.3005, 0.0353, 0.5826], ["H", "4e", 0.4539, 0.1926, 0.5776], ["O", "4e", 0.145, 0.6478, 0.4531], ["O", "4e", 0.1937, 0.1129, 0.3993], ["S", "4e", 0.4694, 0.5656, 0.6469]]}}, "notes_on_the_results": {"notes": ["The strongest bonds, judged by their lengths, form separate C₆H₆O₂S groups, and the shortest contact between those is H–H at 2.25 Å. Between atoms other than H it is O–S at 3.19 Å.", "The relaxed crystal is itself among the listed phases, and the Materials Project or the COD lists a sample in its space group.", "No moments survive from a start with parallel spins.", "The band gap is indirect, from a point near k = (0.24, 0, −0.49) to the zone-boundary point k = (0.5, 0, 0). The least direct gap lies at the zone-boundary point k = (0.5, 0, 0). Here k is in the reciprocal axes of the conventional cell."]}, "run_times": {"relaxation_and_ground_state": ["The learned potential PET-MAD, first guess at the structure, which DFT may not use (60 atoms): 23 s on 4 vCPUs (AMD EPYC).", "r²SCAN+rVV10 single point (60 atoms, 16 k-points, spin-polarised): 14 s on 16 vCPUs (AMD EPYC).", "r²SCAN+rVV10 relaxation, 2 runs (60 atoms): 17 s (72 k-points, 2 steps) and 30 s (16 k-points, 14 steps) on 16 vCPUs.", "r²SCAN+rVV10 single point with band energies, 3 runs (60 atoms, 20 k-points): from 8 s (bands at 15 k-points) to 19 s (bands at 54 k-points) on 16 vCPUs (AMD EPYC), summing to 38 s.", "Together these used 28 vCPU-minutes."]}}